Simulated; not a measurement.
{"formula": "HfOS", "space_group": "P4/nmm", "property": "orbital make-up of the electronic states", "method": {"name": "r²SCAN, with Löwdin's projections of the states", "program": "our DFT code", "known_error": "In our tests on 61 crystals, our DFT code and VASP agreed within 0.05 eV on a centre and 1 point on a share nine times in ten, but another choice of orbitals often changes a share by 10 to 60% of itself, and typically moves a centre by 0.1 eV, or by 0.3 for an early metal's d and 0.7 for a metal's p."}, "notes": ["Our DFT code projects the states on free atoms' orbitals, made orthogonal by Löwdin's method, and our own script averages over energy, so counts and shares are approximate.", "A shell's centre is the mean energy of the middle 80% of its filled states, over all its element's atoms, and its marks are the means around their 10% and 90% points. Its count includes its share of the bonds, so a formally empty shell has one too.", "What a shell has below the lowest energy that is counted, as in the 2s bands of N, O and F, is left out, so its count can be short.", "Energies are from the valence-band top, and states are counted down to −12 eV. A shell may have gaps between its marks, so its centre is a mean and needn't be a level. Weight in a distant band can pull a mark far out, and the centre too.", "The shares of the highest filled and the lowest empty state are means over any states that are degenerate with them. Those within 0.3 eV can differ, since a flatter band nearby can outweigh that state.", "The rest of the states lies in shells that aren't named, such as most elements' outer s, or in no orbital, as between the atoms. Most metals' empty p shells aren't projected on, so their neighbours' counts and shares take in part of that weight.", "These states are calculated without spin–orbit coupling, which would split Hf 5d.", "The remaining notes are on the crystal's structure and ground state.", "The gap in r²SCAN is typically 20 to 30% too narrow, by our tests.", "With spin–orbit coupling a gap in r²SCAN is usually too narrow, so it needn't be nearer the real one than the gap without."], "structure": {"origin_choice": 2, "cell": {"a": 3.568, "c": 6.355}, "sites": [["Hf", "2c", 0.25, 0.25, 0.1962], ["O", "2a", 0.75, 0.25, 0], ["S", "2c", 0.25, 0.25, 0.6291]], "relaxed_in": "r²SCAN", "starting_structure": "a calculated one from the Materials Project"}, "values": {"filled_shells": {"Hf 5d": {"electrons_per_atom": 1.9, "centre_eV": -4.06, "lower_mark_eV": -6.5, "upper_mark_eV": -1.1}, "O 2p": {"electrons_per_atom": 4.9, "centre_eV": -4.57, "lower_mark_eV": -6.5, "upper_mark_eV": -2.1}, "S 3p": {"electrons_per_atom": 4.6, "centre_eV": -2.75, "lower_mark_eV": -5.6, "upper_mark_eV": -0.8}}, "shares_within_0.3_eV_of_the_valence_band_top_percent": {"S 3p": 80, "O 2p": 12, "Hf 5d": 6, "the rest": 3}, "shares_within_0.3_eV_of_the_conduction_band_bottom_percent": {"Hf 5d": 76, "S 3p": 1, "the rest": 22}, "shares_of_the_highest_filled_state_percent": {"S 3p": 83, "O 2p": 12, "Hf 5d": 3, "the rest": 2}, "shares_of_the_lowest_empty_state_percent": {"Hf 5d": 77, "the rest": 23}}, "ground_state": {"method": "r²SCAN", "program": "our DFT code", "energy_above_hull_meV_per_atom": 56, "magnetic_order": "none"}, "notes_on_the_results": {"notes": ["The remaining notes are on the crystal's structure and ground state.", "The crystal lies 56 meV per atom above another structure of this formula, one from the Materials Project in space group P2_13."]}, "run_times": {"this_property": ["Our DFT code, r²SCAN single point with density of states (6 atoms, 196 k-points, 2,304-point k-mesh for the density of states): 13 s on 4 vCPUs (AMD EPYC)."]}}